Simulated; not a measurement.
{"material": "amorphous Ga₀.₅Ge₀.₅O₁.₅N₀.₁₇ on 4H-SiC", "family": "amorphous insulators on GaN and silicon carbide", "design": {"channel": "4H-SiC", "host": "Ge", "guest": "Ga", "share": 0.5, "nitrogen": 0.1}, "what": "one cell of amorphous Ga₀.₅Ge₀.₅O₁.₅N₀.₁₇", "formula": "Ga22Ge22N8O65", "method": "Quenched from the melt with the learned potential PET-MAD, which also gave the vibrations, and relaxed with its cell in r²SCAN (our DFT code). The gap with vibrations is from one snapshot, so its difference from the gap at rest is noisy. A gap is at Γ. It passes over one filled level for every 20 anions, and up to as many empty ones that are spread over fewer than ten atoms. The optical permittivity is from r²SCAN in VASP.", "check_against_measurements": {"summary": "Barriers for holes were compared with 18 photoemission values from three groups, mostly of simple oxides on GaN. A change of insulator within one group's values was 0.63 eV off, against 1.03 eV for predicting no change, but among the metal oxides alone it was hardly better than predicting no change. Barriers for electrons failed the same check (1.6 eV off, no better than no change), and oxynitrides, the interface's own dipole and the other properties are unchecked.", "properties": {"barrier for holes": {"bar": "missed, with an error in a change of 0.63 eV, where 0.5 was allowed and predicting no change gives 1.03", "least_change_taken_as_resolved": "0.65 eV"}}, "failed": {"barrier for electrons": "an error in a change of 1.63 eV, against a bar of 0.50 and 1.60 for predicting no change"}}, "caveats": ["By our own rule, a cell is partly crystallised if its cations' strongest Bragg peak is over half a perfect crystal's. Glassy ones have 0.15 to 0.4 of it, and some lie between.", "The hybrid's gaps of these glasses can miss those of real films by about 2 eV either way. Silica's is 9.9 eV against a measured 8.9 (Afanas'ev and Stesmans, 2000), and MgO's barriers on GaN are 2.3 eV for holes and 0.1 for electrons, against a measured 1.2 and 2.8 (Supardan and colleagues, 2019)."], "caution": "Some of these results are doubtful; see the notes after them.", "quench_ps": 14.7, "partly_crystallised": false, "density_g_cm3": 3.734, "optical_permittivity_zz": 6.499, "gap_ev": {"r2scan": 3.989, "hse06": 4.945, "dielectric_dependent_pbe0": 4.814, "dielectric_dependent_pbe0_with_vibrations": 4.687}, "cations": {"Ga": {"anions_around": 4.182, "median_bond_angstrom": 1.89}, "Ge": {"anions_around": 3.955, "median_bond_angstrom": 1.775}}, "largest_force_left_ev_angstrom": 0.038, "structure_from_learned_potential": {"lattice_angstrom": [[12.43, 0.0, 0.0], [0.0, 12.43, 0.0], [0.0, 0.0, 12.43]], "sites_fractional": [["O", 0.3522, 0.3963, 0.255], ["O", 0.9253, 0.9078, 0.8518], ["O", 0.6562, 0.0908, 0.0904], ["O", 0.281, 0.9961, 0.0811], ["Ga", 0.9808, 0.9411, 0.9837], ["O", 0.1884, 0.6302, 0.5111], ["O", 0.6371, 0.7931, 0.1365], ["Ga", 0.7604, 0.0471, 0.4101], ["Ge", 0.4, 0.5382, 0.0367], ["Ga", 0.3595, 0.3852, 0.5989], ["O", 0.0152, 0.3232, 0.7432], ["Ga", 0.9195, 0.9308, 0.2343], ["Ge", 0.0079, 0.1624, 0.2301], ["O", 0.4672, 0.0314, 0.6721], ["Ga", 0.2352, 0.4941, 0.8345], ["O", 0.2853, 0.2992, 0.4573], ["Ga", 0.9024, 0.6806, 0.3275], ["Ge", 0.7845, 0.9075, 0.6414], ["Ga", 0.3127, 0.5926, 0.4548], ["Ga", 0.6847, 0.8468, 0.2632], ["O", 0.0202, 0.3278, 0.963], ["O", 0.0959, 0.5296, 0.8706], ["O", 0.8729, 0.3533, 0.3939], ["O", 0.5915, 0.1112, 0.5214], ["Ge", 0.9039, 0.6891, 0.5961], ["Ge", 0.0359, 0.2332, 0.8511], ["O", 0.0897, 0.2547, 0.5415], ["N", 0.4025, 0.4765, 0.4875], ["O", 0.714, 0.5012, 0.4046], ["O", 0.5023, 0.0868, 0.2628], ["O", 0.1611, 0.0509, 0.4723], ["Ga", 0.9566, 0.2554, 0.4769], ["O", 0.7205, 0.9448, 0.5134], ["Ge", 0.5226, 0.1255, 0.1225], ["Ge", 0.5161, 0.7845, 0.4497], ["N", 0.8699, 0.1884, 0.1983], ["Ge", 0.3645, 0.3074, 0.9773], ["Ge", 0.1042, 0.7842, 0.1941], ["N", 0.2572, 0.3794, 0.7125], ["O", 0.0525, 0.4871, 0.6321], ["O", 0.2599, 0.8132, 0.93], ["O", 0.9322, 0.7155, 0.4636], ["O", 0.2799, 0.6017, 0.3016], ["O", 0.4025, 0.1101, 0.4564], ["O", 0.5106, 0.2933, 0.3802], ["Ga", 0.2832, 0.2368, 0.7753], ["Ge", 0.4184, 0.1432, 0.5916], ["O", 0.7991, 0.7699, 0.6463], ["O", 0.9679, 0.7919, 0.2442], ["O", 0.0556, 0.2323, 0.3444], ["N", 0.143, 0.4389, 0.1663], ["O", 0.2448, 0.3849, 0.9467], ["Ge", 0.971, 0.0101, 0.7675], ["Ge", 0.0371, 0.5391, 0.1604], ["O", 0.6685, 0.9542, 0.7084], ["O", 0.8898, 0.9748, 0.092], ["Ge", 0.2778, 0.5027, 0.1942], ["N", 0.6655, 0.4188, 0.152], ["O", 0.9522, 0.558, 0.2699], ["O", 0.9416, 0.13, 0.8427], ["O", 0.8928, 0.9939, 0.6499], ["Ga", 0.2414, 0.1215, 0.1423], ["Ga", 0.32, 0.751, 0.2887], ["O", 0.4467, 0.2712, 0.6373], ["Ga", 0.1328, 0.6266, 0.6424], ["O", 0.0353, 0.0198, 0.2686], ["O", 0.1001, 0.1853, 0.122], ["O", 0.3939, 0.2241, 0.8704], ["N", 0.7022, 0.3694, 0.2146], ["O", 0.1671, 0.1943, 0.8544], ["O", 0.8656, 0.3523, 0.5983], ["O", 0.457, 0.4067, 0.01], ["O", 0.2892, 0.2503, 0.0865], ["O", 0.8512, 0.5523, 0.6058], ["Ga", 0.1861, 0.1981, 0.4148], ["Ge", 0.5913, 0.9897, 0.5942], ["Ga", 0.8135, 0.449, 0.4934], ["Ge", 0.1932, 0.0249, 0.6099], ["N", 0.1964, 0.8386, 0.2909], ["O", 0.385, 0.7346, 0.4267], ["Ga", 0.1735, 0.98, 0.3339], ["Ge", 0.5323, 0.7034, 0.1557], ["O", 0.6795, 0.1631, 0.3479], ["Ga", 0.3969, 0.8883, 0.6726], ["O", 0.5057, 0.8739, 0.5606], ["Ga", 0.7815, 0.0716, 0.1535], ["O", 0.4067, 0.7623, 0.1752], ["O", 0.2382, 0.1082, 0.2906], ["O", 0.2644, 0.907, 0.616], ["Ga", 0.1496, 0.3267, 0.0627], ["Ge", 0.5296, 0.152, 0.3845], ["O", 0.5565, 0.6158, 0.2704], ["Ga", 0.1252, 0.3557, 0.6417], ["O", 0.1228, 0.6546, 0.1475], ["N", 0.7803, 0.9645, 0.2798], ["Ge", 0.9256, 0.4449, 0.6917], ["O", 0.5644, 0.8625, 0.347], ["O", 0.0885, 0.8616, 0.0746], ["O", 0.603, 0.6803, 0.4851], ["O", 0.8699, 0.1428, 0.4365], ["Ge", 0.9859, 0.4694, 0.9249], ["O", 0.5168, 0.6169, 0.0462], ["O", 0.1063, 0.9999, 0.9308], ["O", 0.015, 0.7063, 0.6763], ["Ga", 0.8008, 0.2461, 0.3199], ["O", 0.28, 0.1367, 0.6504], ["Ge", 0.6567, 0.6208, 0.3683], ["Ga", 0.3178, 0.7153, 0.8367], ["O", 0.4212, 0.7823, 0.7618], ["O", 0.3421, 0.5814, 0.9106], ["O", 0.7554, 0.7131, 0.315], ["Ge", 0.392, 0.3692, 0.3857], ["O", 0.9474, 0.5216, 0.0493], ["O", 0.0924, 0.036, 0.7026], ["O", 0.2392, 0.622, 0.7446], ["O", 0.8835, 0.4731, 0.8247], ["Ge", 0.2032, 0.9197, 0.9938]]}, "structure_after_r2scan": {"lattice_angstrom": [[12.54, -0.237, 0.187], [-0.237, 12.401, -0.226], [0.187, -0.226, 12.263]], "sites_fractional": [["O", 0.3474, 0.4043, 0.2417], ["O", 0.9255, 0.9015, 0.8438], ["O", 0.6591, 0.0721, 0.0921], ["O", 0.2757, 0.9987, 0.0784], ["Ga", 0.9793, 0.9304, 0.9783], ["O", 0.1915, 0.6296, 0.5116], ["O", 0.6436, 0.7911, 0.1432], ["Ga", 0.7494, 0.0425, 0.4219], ["Ge", 0.3995, 0.5415, 0.0302], ["Ga", 0.361, 0.385, 0.5865], ["O", 0.0145, 0.3194, 0.7423], ["Ga", 0.9209, 0.9288, 0.238], ["Ge", 0.0045, 0.1624, 0.2259], ["O", 0.4617, 0.037, 0.6904], ["Ga", 0.2365, 0.4935, 0.8297], ["O", 0.2921, 0.2983, 0.4487], ["Ga", 0.9003, 0.6809, 0.3367], ["Ge", 0.7833, 0.904, 0.6534], ["Ga", 0.3166, 0.5977, 0.4525], ["Ga", 0.6931, 0.8388, 0.2743], ["O", 0.02, 0.326, 0.9649], ["O", 0.1002, 0.5265, 0.8771], ["O", 0.8639, 0.3547, 0.3885], ["O", 0.6045, 0.1227, 0.5781], ["Ge", 0.9051, 0.6919, 0.6059], ["Ge", 0.0376, 0.2315, 0.8484], ["O", 0.0859, 0.2624, 0.5349], ["N", 0.4033, 0.4822, 0.4763], ["O", 0.6998, 0.4981, 0.4169], ["O", 0.4752, 0.093, 0.2222], ["O", 0.1621, 0.0574, 0.4689], ["Ga", 0.9488, 0.2633, 0.4769], ["O", 0.7139, 0.9457, 0.532], ["Ge", 0.5256, 0.0203, 0.0973], ["Ge", 0.5158, 0.7937, 0.4585], ["N", 0.8667, 0.1801, 0.1985], ["Ge", 0.3635, 0.3124, 0.967], ["Ge", 0.102, 0.7841, 0.1945], ["N", 0.26, 0.3804, 0.7072], ["O", 0.0554, 0.4882, 0.6375], ["O", 0.2532, 0.7958, 0.9512], ["O", 0.9311, 0.7255, 0.4724], ["O", 0.2799, 0.6095, 0.2989], ["O", 0.4375, 0.1055, 0.4515], ["O", 0.5045, 0.2984, 0.3448], ["Ga", 0.2838, 0.2358, 0.7625], ["Ge", 0.4598, 0.1502, 0.5899], ["O", 0.7972, 0.7664, 0.6582], ["O", 0.9664, 0.7902, 0.2499], ["O", 0.0491, 0.2368, 0.3418], ["N", 0.1419, 0.4408, 0.1649], ["O", 0.2475, 0.3902, 0.9467], ["Ge", 0.9772, 0.0055, 0.7626], ["Ge", 0.035, 0.5358, 0.167], ["O", 0.6735, 0.9476, 0.7353], ["O", 0.8891, 0.9617, 0.0925], ["Ge", 0.274, 0.5095, 0.1891], ["N", 0.6859, 0.4131, 0.1332], ["O", 0.9533, 0.5567, 0.2824], ["O", 0.946, 0.1229, 0.8459], ["O", 0.8962, 0.9889, 0.6472], ["Ga", 0.2422, 0.1277, 0.1384], ["Ga", 0.3181, 0.7611, 0.2935], ["O", 0.4579, 0.2868, 0.6233], ["Ga", 0.1324, 0.6298, 0.6448], ["O", 0.0361, 0.0229, 0.2655], ["O", 0.1011, 0.1855, 0.1172], ["O", 0.3942, 0.2297, 0.8563], ["N", 0.7008, 0.3557, 0.1959], ["O", 0.1692, 0.2001, 0.8531], ["O", 0.8666, 0.3521, 0.595], ["O", 0.4575, 0.413, 0.002], ["O", 0.2931, 0.2523, 0.0783], ["O", 0.8553, 0.5514, 0.6104], ["Ga", 0.1775, 0.2065, 0.4137], ["Ge", 0.5949, 0.993, 0.6305], ["Ga", 0.8078, 0.4497, 0.4939], ["Ge", 0.2022, 0.0322, 0.6033], ["N", 0.1973, 0.8449, 0.2865], ["O", 0.3841, 0.7443, 0.4307], ["Ga", 0.1734, 0.9876, 0.3287], ["Ge", 0.5345, 0.7034, 0.1627], ["O", 0.6624, 0.15, 0.353], ["Ga", 0.3866, 0.8989, 0.6772], ["O", 0.5072, 0.8791, 0.5763], ["Ga", 0.7831, 0.0579, 0.1518], ["O", 0.4162, 0.7707, 0.1849], ["O", 0.2366, 0.1195, 0.2875], ["O", 0.2636, 0.9106, 0.6067], ["Ga", 0.1499, 0.3257, 0.0585], ["Ge", 0.5181, 0.1575, 0.3419], ["O", 0.5545, 0.6131, 0.2728], ["Ga", 0.1263, 0.3586, 0.6427], ["O", 0.1214, 0.6531, 0.1481], ["N", 0.7831, 0.9623, 0.2874], ["Ge", 0.9258, 0.4452, 0.6931], ["O", 0.5716, 0.8699, 0.3559], ["O", 0.0816, 0.8599, 0.0765], ["O", 0.5925, 0.6853, 0.491], ["O", 0.8515, 0.1512, 0.4401], ["Ge", 0.9867, 0.466, 0.9291], ["O", 0.5161, 0.6216, 0.0457], ["O", 0.1087, 0.9858, 0.9222], ["O", 0.0173, 0.7093, 0.6832], ["Ga", 0.7921, 0.2375, 0.3223], ["O", 0.2947, 0.1418, 0.6374], ["Ge", 0.6482, 0.6158, 0.3768], ["Ga", 0.3145, 0.7165, 0.8406], ["O", 0.4099, 0.8012, 0.7721], ["O", 0.3468, 0.5826, 0.9045], ["O", 0.7537, 0.7069, 0.3246], ["Ge", 0.3913, 0.3757, 0.3691], ["O", 0.9457, 0.5174, 0.0575], ["O", 0.0972, 0.0439, 0.697], ["O", 0.2385, 0.6235, 0.7444], ["O", 0.8858, 0.4708, 0.8309], ["Ge", 0.1988, 0.914, 0.9944]]}, "notes_on_the_results": {"known_limit": "Against 12 measured cases on GaN and SiC, ten of this method's conduction edges were within about 0.8 eV, as often high as low. MgO's was about 3 eV too low, and that of an oxide of Al and Ti 1.5 eV too high. So a change in the barrier for electrons between insulators was no better than predicting none. "}, "run_times": ["r²SCAN and HSE06 on the channel's crystal in our DFT code (8 atoms): 8 s on 16 vCPUs (Intel Xeon).", "melt, quench and vibrations of the glass with PET-MAD, 6 runs (117 atoms): 1,190 to 2,198 s each on 4 vCPUs (AMD EPYC, Intel Xeon).", "r²SCAN relaxation of the glass in our DFT code, 6 runs (117 atoms): 355 to 1,028 s each on 16 vCPUs (Intel Xeon).", "levels of the glass in our DFT code, once with HSE06 and twice with dielectric-dependent PBE0, 6 runs (117 atoms): 495 to 1,225 s each on 16 vCPUs (Intel Xeon).", "melt and quench of the insulator on the channel with PET-MAD, 10 runs (291 atoms): 670 to 5,398 s each on 16 vCPUs (AMD EPYC, Intel Xeon).", "r²SCAN relaxation of the stack in our DFT code, 10 runs (387 atoms): 245 to 1,407 s each on 16 vCPUs (Intel Xeon)."]}